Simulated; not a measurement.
{"title": "Ligand exchange on a hydrogen-ended face, on Si₀.₅Ge₀.₅(100)-(2×1), with one H on each dimer atom: Ti(OiPr)₄ binds at Si–H and loses OiPr as iPrOH", "sort": "ligand exchange on a hydrogen-ended face", "process": "Steps of this sort occur in a precursor's half-cycle of atomic layer deposition. These molecules and this surface are one of many combinations that were calculated for comparison, and need not be a working process.", "equation": "Si–H* + Ti(OiPr)₄ → Si–Ti(OiPr)₃* + iPrOH", "notation": "A star marks what is bound to the surface. OiPr is isopropoxo.", "surface": "Si₀.₅Ge₀.₅(100)-(2×1), with one H on each dimer atom", "molecules": ["Ti(OiPr)₄, tetraisopropoxotitanium (TTIP)", "iPrOH, isopropanol"], "series": [{"series": "on several surfaces: Ti(OiPr)₄ binds at X–H and loses OiPr as iPrOH", "what_changes": "the surface", "here": "Si₀.₅Ge₀.₅(100)-(2×1), with one H on each dimer atom"}, {"series": "on Si₀.₅Ge₀.₅(100)-(2×1), with one H on each dimer atom: TiL₄ binds at Si–H and loses L as HL", "what_changes": "the ligand L", "here": "OiPr"}], "method": {"slab": "The slab was cut from the bulk crystal, with 7 atomic layers and an H-capped back. The lowest 2 layers and their H are held. The cell has r²SCAN+rVV10's own lattice constants. The alloy is one random arrangement, with each layer half Ge and every dimer Si–Ge, whereas Ge gathers at a real face. For this record DFT relaxed all but the 32 held atoms of the slab's 80 (Ge₂₈Si₂₈H₂₄), in a periodic cell of 11.07 by 11.07 Å at 90° (1.22 nm²) that is 32.5 Å high.", "dft": "Plane-wave PAW DFT in our DFT code, with a cutoff of 540 eV (around which the plane waves fade out), a 2×2 mesh of k-points shifted from Γ by 0.5 and 0.5 of a step, Gaussian smearing of 0.01 eV and a dipole correction. Each gas is one molecule in a box, at the same cutoff. Structures were converged on r²SCAN+rVV10's own forces, to 0.03 eV/Å unless a doubt says otherwise, by our optimiser, in which a learned potential only chooses the next point. Each energy is then a single point with a search for lower electronic states, magnetic ones included. The values in HSE06-D3(BJ), rev-vdW-DF2, RPBE and ωB97M-V are such single points on r²SCAN+rVV10's structures, and not those methods' own minima or saddles. RPBE has no dispersion term, so can put a state that dispersion binds, as it does a large adsorbed molecule, far too high.", "search": "Paths were searched with the potential PET-MAD (PET-MAD-S 1.6, learned from r²SCAN without spin), with D3(BJ) added. From 6 choices of reacting atoms it relaxed 224 poses with the bonds half made, tried to climb from 32 of them to saddles, and drove the bonds from 20 other starts, and found 30 paths, repeats included. The choices were of these sorts: at a SiH bonded to three Ge, with that group's own hydrogen; at a SiH bonded to two Ge and one Si, with that group's own hydrogen; at a SiH bonded to one Ge and two Si, with that group's own hydrogen. A second learned potential made 179 further searches for saddles and relaxed 200 poses of the adsorbed gas. The path that is given began as the second potential's proposal. 9 of the lowest paths were then tried in DFT. The record gives one that runs downhill from the gas if there is one, and otherwise the lowest, preferring those without side reactions. Each saddle has a negative curvature in DFT, and was followed down on both sides. A lower path, or another reaction altogether, may exist. Any barrier between the gas and the path's start wasn't searched for in DFT.", "zero_point_terms": "They are harmonic, from the vibrations of 13 atoms at and around the reacting bonds, with all the others held. Each is for r²SCAN+rVV10's own states, and needn't suit a method whose value is between others. None is given for a value whose free molecule isn't wholly among those atoms.", "warnings": "The optimiser's points go through the program's interface for dynamics, which can warn of a trajectory's energy whenever the search jumps to an unrelated structure. A real change of electronic state at a given structure shows against its single point, and is then listed as a doubt."}, "known_errors": ["This sort of step hasn't been checked against measurements. Where 17 of our saddles' energies from the gas were set against experiments, mostly for small molecules on silicon and metals, r²SCAN+rVV10 was off by 0.38 eV on average (70% of their mean size), and too low in 16. On the same structures the error was 0.30 eV (55%) in rev-vdW-DF2, 0.28 eV (51%) in RPBE.", "In 97 random steps of this kind, searched with one potential, a second search with twice the tries found a path more than 0.1 eV lower, or one with no barrier, in 16, where barriers averaged 0.9 eV. Three slower ones hadn't ended, and neither search can find a mechanism that wasn't among its routes.", "On our structures, mostly of non-metals, VASP's single points repeated 133 of r²SCAN+rVV10's barriers to 0.008 eV on average (1% of their mean size), and 159 reaction energies to 0.012 eV (1%). A finer k-mesh moved such values by under 0.01 eV on average (under 1%), and by 0.17 eV at most.", "Energies are electronic ones, extrapolated to no smearing, with no zero-point, thermal or entropy terms and no spin–orbit coupling. They hold for this slab and coverage, and the slab's size wasn't varied for this case."], "doubts": ["Some of these results are doubtful; see the notes after them."], "reacting_bonds": {"site_and_mechanism": "at a SiH bonded to three Ge, with that group's own hydrogen", "bonds_to_form": ["H77–O96", "Ti81–Si53"], "bonds_to_break": ["Si53–H77"], "bonds_free_to_break_or_stay": ["Ti81–O96"]}, "outcome": "One saddle was found on the path.", "values": [{"quantity": "barrier", "definition": "The energy of the saddle less that of the adsorbed complex. The path itself starts 0.11 eV above the latter, and no barrier between those two was calculated.", "eV": {"r²SCAN+rVV10": 1.23, "HSE06-D3(BJ)": 1.12, "rev-vdW-DF2": 1.13, "RPBE": 1.23, "ωB97M-V": 1.4}, "agreement": "The slab's 4 methods with dispersion span 0.28 eV, or 23% of r²SCAN+rVV10's value.", "zero_point_term_to_add_eV": {"r²SCAN+rVV10": 0.0}}, {"quantity": "saddle's energy from the gas", "definition": "The energy of the saddle less that of the reactants apart. It's negative where the saddle lies below the gas's level.", "eV": {"r²SCAN+rVV10": 0.42, "HSE06-D3(BJ)": 0.12, "rev-vdW-DF2": 0.37, "RPBE": 1.76, "ωB97M-V": 0.43}, "agreement": "The slab's 4 methods with dispersion agree on the sign, and span 0.31 eV, or 74% of r²SCAN+rVV10's value. RPBE, without dispersion, has the same sign as r²SCAN+rVV10."}, {"quantity": "reverse barrier", "definition": "The energy of the saddle less that of the path's end.", "eV": {"r²SCAN+rVV10": 0.46, "HSE06-D3(BJ)": 0.43, "rev-vdW-DF2": 0.37, "RPBE": 0.03, "ωB97M-V": 0.56}, "agreement": "The slab's 4 methods with dispersion span 0.19 eV, or 41% of r²SCAN+rVV10's value.", "zero_point_term_to_add_eV": {"r²SCAN+rVV10": -0.1}}, {"quantity": "largest rise", "definition": "Each method's own largest rise from one state to a later one, between the reactants and the products, among the states that it calculated. In r²SCAN+rVV10 it's from the adsorbed complex to the products apart.", "eV": {"r²SCAN+rVV10": 1.25, "HSE06-D3(BJ)": 1.12, "rev-vdW-DF2": 1.13, "RPBE": 1.76, "ωB97M-V": 1.4}, "agreement": "The slab's 4 methods with dispersion span 0.28 eV, or 22% of r²SCAN+rVV10's value."}, {"quantity": "adsorption energy", "definition": "The energy of the adsorbed complex less that of the reactants apart. It's negative where the gas binds, before it reacts. Only places near the reacting sites were searched.", "eV": {"r²SCAN+rVV10": -0.8, "HSE06-D3(BJ)": -1.0, "rev-vdW-DF2": -0.77, "RPBE": 0.53, "ωB97M-V": -0.97}, "agreement": "The slab's 4 methods with dispersion agree on the sign, and span 0.23 eV, or 29% of r²SCAN+rVV10's value. RPBE, without dispersion, has the opposite sign to r²SCAN+rVV10."}, {"quantity": "reaction energy", "definition": "The energy of the products apart less that of the reactants apart. It's negative where the step releases energy. The surface after was relaxed from this path's end, and may not be in its lowest form.", "eV": {"r²SCAN+rVV10": 0.44, "HSE06-D3(BJ)": 0.06, "rev-vdW-DF2": 0.35, "RPBE": 0.98, "ωB97M-V": 0.33}, "agreement": "The slab's 4 methods with dispersion agree on the sign, and span 0.38 eV, or 86% of r²SCAN+rVV10's value. RPBE, without dispersion, has the same sign as r²SCAN+rVV10."}, {"quantity": "reaction energy before anything leaves", "definition": "The energy of the path's end less that of the reactants apart.", "eV": {"r²SCAN+rVV10": -0.04, "HSE06-D3(BJ)": -0.3, "rev-vdW-DF2": 0.0, "RPBE": 1.73, "ωB97M-V": -0.13}, "agreement": "The slab's 4 methods with dispersion span 0.30 eV. RPBE, without dispersion, has the opposite sign to r²SCAN+rVV10."}, {"quantity": "desorption energy of what leaves", "definition": "The energy of the products apart less that of the path's end. It includes the surface's relaxation afterwards, and no barrier to it was searched for.", "eV": {"r²SCAN+rVV10": 0.48, "HSE06-D3(BJ)": 0.36, "rev-vdW-DF2": 0.35, "RPBE": -0.75, "ωB97M-V": 0.46}, "agreement": "The slab's 4 methods with dispersion agree on the sign, and span 0.13 eV, or 27% of r²SCAN+rVV10's value. RPBE, without dispersion, has the opposite sign to r²SCAN+rVV10."}], "notes": ["A separate search over sites and conformers found no product of this equation alone that lies more than 0.05 eV below this path's.", "No rate is given, since the barrier or the vibrations that were calculated don't support one."], "states": {"about": "All of these are r²SCAN+rVV10's, unless a key names another method. An atom's number is its place in the cell, and a bonded neighbour is any atom within about 1.3 times the sum of the covalent radii, which at a saddle can be a mere contact. Energies count from the surface before the step, with any arriving gas far away. An imaginary wavenumber is from DFT's curvature along a direction that the optimiser's model gave, so its size is a lower limit. Stiff vibrations are the harmonic ones above 1300 cm⁻¹, of the atoms around the reacting bonds alone. Bader's charges are left out where their basins were doubtful, and on a slab with covalent bonds between like atoms, where their signs can mislead. Löwdin's are on another scale, and are too positive by the electrons that their orbitals miss, as their mean shows. A slab's gap and edges are those of the whole thin slab at its k-points, surface states and underside included, so they aren't the material's own. Those points omit Γ, so they can overstate even the slab's gap, and serve only to compare states. Where a molecule has no bound empty level, its LUMO is a state of its box. The dipole is the whole cell's, and is positive where its positive end is on top.", "in_order": [{"state": "the surface before the step", "is": "a minimum", "lengths_Å": {"Si53–H77": 1.49}, "stiff_vibrations_per_cm": [2062, 2160], "bonded_neighbours_Å": {"Si53": "H77 1.49, Ge46 2.38, Ge45 2.39, Ge50 2.44", "H77": "Si53 1.49"}, "loewdin_charges_e": {"Si53": 0.23, "H77": -0.05, "mean of all atoms": 0.03}, "gap_eV": {"r²SCAN+rVV10": 1.68, "HSE06-D3(BJ)": 2.07}, "band_edges_from_the_vacuum_eV": {"r²SCAN+rVV10": {"highest_filled": -5.06, "lowest_empty": -3.38}, "HSE06-D3(BJ)": {"highest_filled": -5.27, "lowest_empty": -3.2}}, "dipole_e_Å": 0.01}, {"state": "the arriving gas", "is": "a molecule of TiC₁₂H₂₈O₄", "lengths_Å": {"Ti81–O96": 1.8}, "stiff_vibrations_per_cm": [1306, 1348, 2973], "bonded_neighbours_Å": {"Ti81": "O85 1.80, O96 1.80, O107 1.81, O118 1.81", "O96": "C94 1.41, Ti81 1.80"}, "loewdin_charges_e": {"Ti81": 1.41, "O96": -0.54, "mean of all atoms": 0.04}, "homo_lumo_gap_eV": {"r²SCAN+rVV10": 4.69, "HSE06-D3(BJ)": 5.96}}, {"state": "the adsorbed complex", "is": "a minimum off the path, the lowest that was found with the gas whole, which may lie at another site", "energy_eV": -0.8, "lengths_Å": {"Ti81–O96": 1.8, "Ti81–H77": 2.8, "Ti81–Si53": 4.05}, "stiff_vibrations_per_cm": [1345, 2078, 2215, 2948], "bonded_neighbours_Å": {"Si53": "H77 1.49, Ge46 2.38, Ge45 2.39, Ge50 2.44", "H77": "Si53 1.49", "Ti81": "O85 1.80, O96 1.80, O107 1.81, O118 1.83", "O96": "C94 1.41, Ti81 1.80"}, "loewdin_charges_e": {"Si53": 0.24, "H77": -0.07, "Ti81": 1.4, "O96": -0.54, "mean of all atoms": 0.03}, "gap_eV": {"r²SCAN+rVV10": 1.67, "HSE06-D3(BJ)": 2.07}, "dipole_e_Å": 0.39}, {"state": "the path's start", "is": "a minimum", "energy_eV": -0.7, "lengths_Å": {"H77–O96": 2.6, "Ti81–Si53": 4.49, "Si53–H77": 1.49, "Ti81–O96": 1.81}}, {"state": "the saddle", "is": "a saddle", "energy_eV": 0.42, "lengths_Å": {"H77–O96": 1.06, "Ti81–Si53": 3.62, "Si53–H77": 2.07, "Ti81–O96": 1.99}, "angles_deg": {"Si53–H77–O96": 162, "Ti81–O96–H77": 99, "H77–Si53–Ti81": 39, "O96–Ti81–Si53": 59}, "imaginary_wavenumber_per_cm": 70, "stiff_vibrations_per_cm": [1304, 1378, 2005, 2028, 3040], "bonded_neighbours_Å": {"Si53": "Ge46 2.41, Ge45 2.43, Ge50 2.48", "H77": "O96 1.06", "Ti81": "O107 1.76, O118 1.78, O85 1.79, O96 1.99", "O96": "H77 1.06, C94 1.46, Ti81 1.99"}, "loewdin_charges_e": {"Si53": -0.2, "H77": 0.29, "Ti81": 1.41, "O96": -0.52, "mean of all atoms": 0.03}, "gap_eV": {"r²SCAN+rVV10": 1.38, "HSE06-D3(BJ)": 2.03}, "dipole_e_Å": 1.06}, {"state": "the path's end", "is": "a minimum", "energy_eV": -0.04, "lengths_Å": {"H77–O96": 0.97, "Ti81–Si53": 2.77, "Si53–H77": 2.88, "Ti81–O96": 2.19}, "stiff_vibrations_per_cm": [1329, 1400, 2038, 3014, 3635], "bonded_neighbours_Å": {"Si53": "Ge46 2.42, Ge45 2.44, Ge50 2.48, Ti81 2.77", "H77": "O96 0.97", "Ti81": "O118 1.78, O107 1.79, O85 1.83, O96 2.19, Si53 2.77", "O96": "H77 0.97, C94 1.47, Ti81 2.19"}, "loewdin_charges_e": {"Si53": -0.16, "H77": 0.4, "Ti81": 1.3, "O96": -0.51, "mean of all atoms": 0.03}, "gap_eV": {"r²SCAN+rVV10": 1.65, "HSE06-D3(BJ)": 2.04}, "dipole_e_Å": 0.56}, {"state": "the surface after the step", "is": "a minimum", "lengths_Å": {"Ti81–Si53": 2.6}, "stiff_vibrations_per_cm": [2027], "bonded_neighbours_Å": {"Si53": "Ge46 2.40, Ge45 2.41, Ge50 2.46, Ti81 2.60", "Ti81": "O85 1.78, O118 1.78, O107 1.78, Si53 2.60"}, "loewdin_charges_e": {"Si53": -0.13, "Ti81": 1.25, "mean of all atoms": 0.03}, "gap_eV": {"r²SCAN+rVV10": 1.67, "HSE06-D3(BJ)": 2.06}, "band_edges_from_the_vacuum_eV": {"r²SCAN+rVV10": {"highest_filled": -4.18, "lowest_empty": -2.51}, "HSE06-D3(BJ)": {"highest_filled": -4.41, "lowest_empty": -2.35}}, "dipole_e_Å": 0.61}, {"state": "the leaving gas", "is": "a molecule of C₃H₈O", "lengths_Å": {"H77–O96": 0.96}, "stiff_vibrations_per_cm": [1340, 1391, 2952, 3813], "bonded_neighbours_Å": {"H77": "O96 0.96", "O96": "H77 0.96, C94 1.43"}, "loewdin_charges_e": {"H77": 0.41, "O96": -0.56, "mean of all atoms": 0.04}, "homo_lumo_gap_eV": {"r²SCAN+rVV10": 6.31, "HSE06-D3(BJ)": 6.9}}]}, "structures": {"about": "Positions in Å of the reacting groups and the atoms that hold them, with the vacuum along +z. The slab is periodic in its plane, so two bonded atoms may be printed a cell apart. The minima and saddles are r²SCAN+rVV10's.", "the path's start": "Ge45 9.65 4.24 13.86; Ge46 12.35 7.00 13.93; Ge50 8.79 7.78 15.11; Si53 10.52 6.06 15.14; H77 10.88 5.70 16.55; Ti81 11.99 6.11 19.39; C82 12.13 6.10 23.56; C83 12.33 6.87 22.27; C84 13.66 7.60 22.23; O85 12.25 5.96 21.18; H86 11.17 5.57 23.55; H87 12.93 5.36 23.67; H88 12.15 6.77 24.42; H89 11.51 7.60 22.16; H90 14.48 6.89 22.32; H91 13.78 8.14 21.29; H92 13.73 8.32 23.05; C93 10.71 2.25 18.99; C94 10.39 3.65 18.48; C95 9.11 4.21 19.06; O96 11.47 4.50 18.77; H97 11.66 1.91 18.57; H98 10.79 2.26 20.08; H99 9.92 1.55 18.69; H100 10.29 3.60 17.38; H101 8.90 5.20 18.65; H102 8.26 3.56 18.85; H103 9.21 4.30 20.15; C104 15.14 4.90 18.83; C105 14.81 6.25 18.21; C106 15.81 7.32 18.61; O107 13.52 6.65 18.60; H108 16.13 4.56 18.52; H109 15.14 4.98 19.92; H110 14.40 4.15 18.54; H111 14.80 6.15 17.12; H112 15.83 7.43 19.69; H113 15.53 8.28 18.16; H114 16.81 7.06 18.27; C115 11.77 9.59 19.18; C116 10.63 8.74 18.67; C117 9.27 9.27 19.10; O118 10.76 7.41 19.15; H119 11.69 10.61 18.80; H120 12.73 9.17 18.86; H121 11.75 9.63 20.27; H122 10.66 8.70 17.57; H123 9.09 10.25 18.65; H124 8.47 8.60 18.79; H125 9.24 9.37 20.19", "the saddle": "Ge45 9.69 4.30 13.86; Ge46 12.28 6.94 13.98; Ge50 8.84 7.72 15.13; Si53 10.58 5.98 15.39; H77 10.75 4.73 17.02; Ti81 11.72 6.00 18.82; C82 11.36 4.80 22.76; C83 11.64 5.95 21.82; C84 12.86 6.76 22.24; O85 11.86 5.43 20.51; H86 10.51 4.22 22.42; H87 12.23 4.13 22.81; H88 11.15 5.16 23.77; H89 10.76 6.61 21.77; H90 13.74 6.12 22.28; H91 13.05 7.56 21.52; H92 12.70 7.21 23.22; C93 11.40 2.29 19.17; C94 10.38 3.10 18.41; C95 9.14 3.42 19.21; O96 11.01 4.34 17.98; H97 12.26 2.05 18.54; H98 11.75 2.85 20.05; H99 10.95 1.36 19.52; H100 10.10 2.58 17.48; H101 8.46 4.05 18.64; H102 8.61 2.50 19.47; H103 9.41 3.94 20.13; C104 15.03 4.77 18.68; C105 14.71 6.11 18.04; C106 15.52 7.24 18.64; O107 13.32 6.38 18.21; H108 16.08 4.52 18.52; H109 14.83 4.80 19.75; H110 14.42 3.97 18.23; H111 14.87 6.06 16.96; H112 15.34 7.31 19.71; H113 15.25 8.19 18.17; H114 16.58 7.06 18.46; C115 12.02 9.50 19.04; C116 10.77 8.83 18.49; C117 9.50 9.53 18.92; O118 10.72 7.47 18.93; H119 12.13 10.50 18.61; H120 12.91 8.92 18.77; H121 11.95 9.58 20.12; H122 10.82 8.81 17.39; H123 9.47 10.54 18.50; H124 8.62 8.99 18.57; H125 9.46 9.61 20.01", "the path's end": "Ge45 9.68 4.30 13.89; Ge46 12.29 6.94 13.99; Ge50 8.83 7.75 15.15; Si53 10.56 5.99 15.41; H77 9.79 3.57 16.76; Ti81 11.41 5.42 17.98; C82 9.13 6.01 21.30; C83 10.55 5.77 20.82; C84 11.34 4.89 21.78; O85 10.50 5.15 19.55; H86 8.58 6.62 20.58; H87 8.60 5.06 21.41; H88 9.13 6.52 22.26; H89 11.07 6.73 20.72; H90 10.86 3.92 21.89; H91 12.35 4.73 21.40; H92 11.41 5.36 22.76; C93 11.52 1.95 18.93; C94 10.24 2.28 18.21; C95 9.06 2.43 19.15; O96 10.48 3.51 17.43; H97 12.34 1.78 18.23; H98 11.80 2.76 19.61; H99 11.37 1.05 19.53; H100 10.03 1.51 17.46; H101 8.16 2.74 18.61; H102 8.85 1.46 19.61; H103 9.27 3.16 19.92; C104 14.82 3.74 19.26; C105 14.44 4.78 18.22; C106 14.84 6.19 18.62; O107 13.05 4.71 17.96; H108 15.90 3.76 19.42; H109 14.33 3.96 20.21; H110 14.53 2.74 18.94; H111 14.94 4.53 17.27; H112 14.33 6.47 19.54; H113 14.57 6.90 17.84; H114 15.92 6.24 18.79; C115 12.62 9.15 19.12; C116 11.47 8.55 18.33; C117 10.12 8.86 18.96; O118 11.66 7.16 18.19; H119 12.53 10.24 19.15; H120 13.58 8.90 18.66; H121 12.61 8.77 20.14; H122 11.48 8.97 17.31; H123 9.91 9.93 18.87; H124 9.33 8.32 18.46; H125 10.12 8.60 20.02"}, "notes_on_the_results": {"doubts": ["In the saddle the molecule comes within 2.4 Å of its periodic image, so the values are those of a crowded layer."]}, "run_times": ["search for the step's paths with the learned potential PET-MAD and D3(BJ) (125 atoms): 4,273 s on 16 vCPUs (Intel Xeon).", "first guesses at the step's saddles with the learned potential PET-MAD and D3(BJ) (125 atoms): 480 s on 16 vCPUs (Intel Xeon).", "searches for saddles and their ends with a learned potential, and not DFT, 3 runs (125 atoms): 30 to 169 s each on one shared H100.", "turning groups about their bonds, with no energies: 4 s on 4 vCPUs (AMD EPYC).", "relaxations with a learned potential, and not DFT, 2 runs (113 to 125 atoms): 31 to 37 s each on one shared H100.", "checks of the proposed structures with the learned potential PET-MAD and D3(BJ), 2 runs (125 atoms): 79 to 288 s each on 8 vCPUs (AMD EPYC).", "r²SCAN+rVV10 relaxation in our DFT code, with the learned potential PET-MAD choosing the steps, 10 runs (80 to 125 atoms): 64 to 1,399 s each on 16 vCPUs (AMD EPYC, Intel Xeon).", "r²SCAN+rVV10 single point in our DFT code, with a search for lower electronic states, 13 runs (80 to 125 atoms): 186 to 405 s each on 16 vCPUs (AMD EPYC, AMD EPYC 9755, Intel Xeon).", "r²SCAN+rVV10 relaxation of a molecule in our DFT code, with the learned potential PET-MAD choosing the steps (45 atoms): 53 s on 16 vCPUs (AMD EPYC).", "r²SCAN+rVV10 single point of a molecule in our DFT code, with a search for lower electronic states (45 atoms): 74 s on 16 vCPUs (AMD EPYC).", "r²SCAN+rVV10 search for saddles and their ends in our DFT code, with the learned potential PET-MAD choosing the steps (125 atoms): 6,471 s on 16 vCPUs (Intel Xeon).", "search for the lowest product with the learned potential PET-MAD and D3(BJ) (125 atoms): 622 s on 16 vCPUs (AMD EPYC).", "r²SCAN+rVV10 relaxation of a molecule in our DFT code, with the learned potential PET-MAD choosing the steps, 2 runs (12 atoms): 27 to 38 s each on 8 vCPUs (AMD EPYC).", "r²SCAN+rVV10 single point of a molecule in our DFT code, with a search for lower electronic states, 2 runs (12 atoms): 23 to 38 s each on 8 vCPUs (AMD EPYC).", "rev-vdW-DF2 single point of a molecule in our DFT code, with a search for lower electronic states (45 atoms): 37 s on 16 vCPUs (AMD EPYC).", "RPBE single point of a molecule in our DFT code, with a search for lower electronic states (45 atoms): 30 s on 16 vCPUs (AMD EPYC).", "HSE06-D3(BJ) single point of a molecule in our DFT code, with a search for lower electronic states (45 atoms): 26 s on one H200.", "ωB97M-V single point of a molecule in our DFT code, with a search for lower electronic states (45 atoms): 27 s on one H200.", "rev-vdW-DF2 single point of a molecule in our DFT code, with a search for lower electronic states (12 atoms): 31 s on 8 vCPUs (AMD EPYC).", "RPBE single point of a molecule in our DFT code, with a search for lower electronic states (12 atoms): 16 s on 8 vCPUs (AMD EPYC).", "HSE06-D3(BJ) single point of a molecule in our DFT code, with a search for lower electronic states (12 atoms): 28 s on 8 vCPUs (Intel Xeon).", "ωB97M-V single point of a molecule in our DFT code, with a search for lower electronic states (12 atoms): 87 s on 8 vCPUs (AMD EPYC).", "rev-vdW-DF2 single point in our DFT code, with a search for lower electronic states (80 atoms): 74 s on 16 vCPUs (AMD EPYC).", "RPBE single point in our DFT code, with a search for lower electronic states (80 atoms): 120 s on 16 vCPUs (Intel Xeon).", "HSE06-D3(BJ) single point in our DFT code, with a search for lower electronic states (80 atoms): 19 s on one H100.", "ωB97M-V single point in our DFT code, with a search for lower electronic states (80 atoms): 58 s on one H100.", "rev-vdW-DF2 single points on 4 structures in our DFT code, with a search for lower electronic states (125 atoms): 789 s on 16 vCPUs (Intel Xeon).", "RPBE single points on 4 structures in our DFT code, with a search for lower electronic states (125 atoms): 566 s on 16 vCPUs (Intel Xeon).", "HSE06-D3(BJ) single points on 4 structures in our DFT code, with a search for lower electronic states (125 atoms): 151 s on one H100.", "ωB97M-V single points on 4 structures in our DFT code, with a search for lower electronic states (125 atoms): 403 s on one H100.", "r²SCAN+rVV10 force constants by finite differences in our DFT code, 6 runs (45 to 125 atoms): 291 to 3,007 s each on 16 vCPUs (AMD EPYC, Intel Xeon).", "r²SCAN+rVV10 force constants by finite differences in our DFT code (12 atoms): 209 s on 8 vCPUs (AMD EPYC 9755)."]}